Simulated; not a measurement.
{"formula": "SrCaMg2Si2", "space_group": "P-3m1", "property": "relaxed structure and formation energy", "method": {"name": "r²SCAN", "program": "dft", "known_error": "On alloys and other crystals with few anions or none in our tests, it missed measured formation enthalpies by 0.05 eV per atom and volumes by 1.5% on average. Its competing phases and elements may have used any of our builds. Put on one zero, their energies agreed within 0.13 meV per atom in nine of ten, but about one magnetic run in fifty ended in another state."}, "notes": ["A learned potential took the relaxation's first steps, and DFT finished it. No distortion of lower symmetry was looked for, except any that an order of spins or orbitals brings, so the crystal may be unstable against one.", "The hull is built from a list of measured and predicted phases of these elements, in the same method. Most of those were relaxed by a learned potential and then loosely by DFT, which in a few left the potential's cell as it was.", "The states at the Fermi level are averaged over about 0.1 eV.", "The formation energy is relative to fcc Sr (ferromagnetic in r²SCAN, unlike the real metal; the moments lower that metal by about 8 meV per Sr atom), fcc Ca, hcp Mg and diamond Si.", "Our list of phases has no other structure of this formula, so none was compared."], "structure": {"cell": {"a": 4.642, "c": 7.87}, "sites": [["Sr", "1a", 0, 0, 0], ["Ca", "1b", 0, 0, 0.5], ["Mg", "2d", "1/3", "2/3", 0.301], ["Si", "2d", "1/3", "2/3", 0.7259]], "relaxed_in": "r²SCAN", "before_relaxation": {"source": "a calculated one from the Alexandria database", "space_group": "P-3m1", "cell": {"a": 4.664, "c": 7.81}, "sites": [["Sr", "1a", 0, 0, 0], ["Ca", "1b", 0, 0, 0.5], ["Mg", "2d", "1/3", "2/3", 0.2976], ["Si", "2d", "1/3", "2/3", 0.7266]]}}, "values": {"formation_energy_eV_per_atom": -0.417, "energy_above_hull_meV_per_atom": 73, "cohesive_energy_eV_per_atom": 3.19, "band_gap_eV": 0.0, "states_at_fermi_level_per_eV_per_atom": 0.09, "unenhanced_sommerfeld_coefficient_mJ_per_K2_per_mol_of_atoms": 0.21, "density_g_per_cm3": 2.63, "volume_Å3_per_atom": 24.48, "magnetic_order": "none", "dimensions_of_bonding": 3, "is_polar": false, "nearest_neighbours_Å": {"Mg–Si": 2.69, "Ca–Mg": 3.1, "Sr–Si": 3.44}, "neighbours": {"Sr": "6 Si at 3.44 Å, 6 Mg at 3.58 Å and 2 Ca at 3.93 Å", "Ca": "6 Mg at 3.10 Å, 6 Si at 3.22 Å and 2 Sr at 3.93 Å", "Mg": "4 Si (3 at 2.69 and 1 at 3.34 Å), 3 Ca at 3.10 Å and 3 Sr at 3.58 Å", "Si": "4 Mg (3 at 2.69 and 1 at 3.34 Å), 3 Ca at 3.22 Å and 3 Sr at 3.44 Å"}, "lowest_mixture_of_other_formulas": [{"formula": "CaMgSi", "space_group": "Pnma", "share_of_atoms": 0.5, "formation_energy_eV_per_atom": -0.503, "structure_is_from": "the Materials Project"}, {"formula": "SrMgSi", "space_group": "P4/nmm", "share_of_atoms": 0.5, "formation_energy_eV_per_atom": -0.477, "structure_is_by_analogy": true}], "energy_above_that_mixture_meV_per_atom": 73}, "notes_on_the_results": {"notes": ["No moments survive from a start with parallel spins.", "It has no gap, as the valence and conduction bands overlap, by at least 0.55 eV."]}, "run_times": {"relaxation_and_ground_state": ["The learned potential PET-MAD, first guess at the structure, which DFT may not use (6 atoms): 9 s on 4 vCPUs (AMD EPYC).", "r²SCAN single point, 4 runs (6 atoms): from 5 s (288 k-points, light settings) to 10 s (756 k-points) on 4 vCPUs (AMD EPYC), summing to 31 s.", "r²SCAN relaxation (6 atoms, 320 k-points, 6 steps): 13 s on 4 vCPUs (AMD EPYC).", "r²SCAN single point with band energies, 2 runs (6 atoms, 375 k-points): 7 s (bands at 11 k-points) and 12 s (bands at 190 k-points) on 4 vCPUs (AMD EPYC).", "r²SCAN single point with band energies (6 atoms, 375 k-points, bands at 627 k-points): 9 s on 16 vCPUs (AMD EPYC).", "Together these used 7.2 vCPU-minutes."]}}